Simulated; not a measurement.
{"formula": "Sr2NiPtN", "space_group": "P4/mmm", "property": "plasma frequency and Fermi velocity", "method": {"name": "r²SCAN", "program": "The DFT code and BoltzTraP2 26.3.1", "known_error": "In our tests on 28 metals, its plasma frequencies missed the measured ones by 13% in the median and were mostly too high, most of all in the magnets Fe and FeSn, at 1.7 and 2.6 times the measured."}, "notes": ["BoltzTraP2 interpolated the bands from 210 irreducible k-points. The sums over the Fermi surface are at 300 K, without spin–orbit coupling. The plasma frequency is Drude's, unscreened. All electrons are taken to have one mean free path λ, which isn't calculated. Correlations that make electrons heavier are left out."], "caution": "Some of these results are doubtful; see the notes after them.", "values": {"plasma_frequency_eV": 3.24, "rms_fermi_velocity_1e5_m_per_s": 4.91, "resistivity_times_mean_free_path_1e-16_ohm_m2": 23.3, "lowest_plasma_frequency_eV": 1.43, "highest_plasma_frequency_eV": 5.23, "resistivity_times_mean_free_path_along_best_axis_1e-16_ohm_m2": 9.1, "resistivity_times_mean_free_path_along_worst_axis_1e-16_ohm_m2": 106}, "structure": {"cell": {"a": 5.32, "c": 3.53}, "sites": [["Sr", "2e", 0, 0.5, 0.5], ["Ni", "1a", 0, 0, 0], ["Pt", "1c", 0.5, 0.5, 0], ["N", "1b", 0, 0, 0.5]], "relaxed_in": "r²SCAN", "starting_structure": "a calculated one from the Alexandria database"}, "ground_state": {"method": "r²SCAN", "program": "dft", "energy_above_hull_meV_per_atom": 57, "magnetic_order": "none"}, "notes_on_the_results": {"notes": ["The plasma frequency is 1.43 eV in the ab plane and 5.23 along c, with a root mean square of 3.24. On their own k-mesh, these sums have 0.33 states per eV and atom at the Fermi level.", "The resistivity times λ is 106 × 10⁻¹⁶ Ω m² in the ab plane and 9.10 along c, with a harmonic mean of 23.3.", "Its free electrons move almost only along one direction. Such a metal often opens a gap by a Peierls distortion, which needs a larger cell or less symmetry than the relaxation allows."]}, "run_times": {"this_property": ["r²SCAN single point with band energies, 3 runs (5 atoms, 432 k-points): from 10 s (bands at 80 k-points) to 16 s (bands at 320 k-points) on 4 vCPUs (AMD EPYC), summing to 42 s.", "BoltzTraP2, band interpolation and Boltzmann transport, 2 runs (5 atoms, 5 bands): 6 s (80 irreducible k-points) and 6 s (210 irreducible k-points) on 4 vCPUs (AMD EPYC).", "Together these used 3.6 vCPU-minutes."]}}